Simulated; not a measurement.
{"formula": "Rb5ScO4", "space_group": "Pmmn", "property": "effective masses", "method": {"name": "r²SCAN without spin–orbit coupling or phonons, as the bare bands' conductivity masses, averaged over each edge's carriers at 300 K", "program": "The DFT code and BoltzTraP2 26.3.1", "known_error": "We have no test on bands as narrow as its holes', whose masses depend strongly on the functional, and whose real carriers often hop as small polarons, while in our tests the electrons' masses of 12 semiconductors were 8% off HSE06's."}, "notes": ["A carrier's mass is the harmonic mean over directions.", "The distance to the next band is the least at one k-point, among the states within 0.1 eV of the edge.", "The remaining notes are on the crystal's structure and ground state.", "The gap in r²SCAN is typically 20 to 30% too narrow, by our tests."], "structure": {"origin_choice": 2, "cell": {"a": 8.164, "b": 8.825, "c": 6.555}, "sites": [["Rb", "2a", 0.25, 0.25, 0.1495], ["Rb", "8g", 0.0159, 0.5603, 0.2621], ["Sc", "2b", 0.25, 0.75, 0.7872], ["O", "4e", 0.25, 0.5566, 0.9528], ["O", "4f", 0.5406, 0.25, 0.375]], "relaxed_in": "r²SCAN", "starting_structure": "a calculated one from the Alexandria database"}, "values": {"electron_mass_mₑ": 0.53, "electron_masses_by_direction_mₑ": {"along a": 0.5, "along b": 0.53, "along c": 0.56}, "electron_density_of_states_mass_mₑ": 0.52, "effective_density_of_conduction_states_at_300_K_per_cm3": 9.5e+18, "conduction_bottom_at": "Γ", "distance_to_the_next_conduction_band_eV": 1.25, "hole_mass_mₑ": 4.8, "hole_masses_by_direction_mₑ": {"along a": 3.9, "along c": 4.4, "along b": 7.3}, "hole_density_of_states_mass_mₑ": 5.2, "effective_density_of_valence_states_at_300_K_per_cm3": 3e+20, "valence_top_at": "Γ", "distance_to_the_next_valence_band_eV": 0.0}, "ground_state": {"method": "r²SCAN", "program": "dft", "energy_above_hull_meV_per_atom": 28, "magnetic_order": "none"}, "notes_on_the_results": {"notes": ["The remaining notes are on the crystal's structure and ground state.", "The crystal lies 28 meV per atom above another structure of this formula, one built by analogy with a form of Rb₅GaO₄, in space group Pbca."]}, "run_times": {"this_property": ["r²SCAN single point with band energies, 5 runs (20 atoms, 24 k-points): from 7 s (bands at 30 k-points) to 61 s (bands at 320 k-points) on 16 vCPUs, summing to 2.9 min.", "BoltzTraP2, band interpolation and Boltzmann transport (20 atoms, 9 bands, 356 irreducible k-points): 3 s on 4 vCPUs (AMD EPYC).", "Together these used 46 vCPU-minutes."]}}